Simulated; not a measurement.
{"material": "amorphous SiO₂/largely crystalline HfO₂ with an oxide layer of V, at 10.9×10¹⁴ cations/cm²", "family": "thinner and thicker dipole layers between amorphous silica and largely crystalline hafnia", "design": {"dopant": "V", "codopant": null, "share": 50, "cations": 12}, "added_cations_1e14_per_cm2": {"V": 10.88}, "method": "Learned potentials made this structure. NEP89 quenched the two films, and PET-MAD relaxed them, and then, with every mass set to 25 u, melted the middle of the stack at 5000 K, held it at 3200 K for 4.5 ps, cooled it to 1400 K in 9 ps and then to 100 K, and relaxed it. r²SCAN at 500 eV (PAW, Γ point, dipole correction) then relaxed it for up to 12 steps, towards 0.12 eV/Å. Atoms tagged 0 stayed where the potentials put them, and those tagged 2 moved as one body. The undoped stacks' and crystalline oxides' values were calculated beforehand in the DFT code, with the same PAW files. A threshold shift is the vacuum step of a blank, which is the same stack with a layer of HfO₂, less this stack's. Each film's order is measured by the strongest Bragg peak of its outermost 12 cations, which is 1 in a perfect crystal. With only that many atoms, even a glass has a sizeable peak by chance. They are mostly atoms that are held during the melt, so either film can be less ordered nearer the layer. A cell counts only if a chain of bonds to oxygen joins the silica to the hafnia. By our own rule, a bond is within 1.25 times the sum of two covalent radii, or 3.1 Å for Ag, Cd, Hg, Tl, Pb, Bi and Po. This test wasn't applied to the blank's cells, or to those of the check against measurements. The blank's layer has as many cations as this one. What HSE06 adds to the blank is taken from a blank with eight.", "check_against_measurements": "At this dose the method failed its check. With La, Al and Y, mean shifts from the blank were 0.37 V off, where predicting no shift gives 0.29, though the three came out in the measured order. From the stack with no layer, which wasn't the check's zero, they were 0.20 V off. The measured values were interpolated or scaled from other doses, and the other elements and quantities are unchecked at this one. No measured shift was compared for V.", "limits": "There is no silicon channel, gate metal or fixed charge, and the layer was put at the interface by hand. The potentials have no explicit long-range electrostatics. PET-MAD's energies favour large dipoles more than r²SCAN's do, so it probably exaggerates differences between layers. The slab's free faces can set its gap. The melt's height is fixed by an assumed volume for each oxide, which the added thickness mostly repeats.", "zero_of_the_shifts": "The blank only adds HfO₂ to HfO₂, which should shift nothing, yet its vacuum step lies 0.41 ± 0.05 V from that of the stack with no layer, for an unknown cause. So the zero of these shifts is unsure by about that much, and those from the blank were mostly more negative than the measured ones.", "threshold_shift_of_all_cells_V": {"mean": -0.652, "standard_error": 0.079, "cells": 111, "mean_from_the_stack_with_no_layer": -0.259}, "r2SCAN": {"vacuum_step_hafnia_less_silica_eV": -1.588, "slab_gap_eV": 1.808, "highest_filled_state_shares": {"O": 0.94, "Si": 0.0, "Hf": 0.05, "V": 0.01}, "lowest_empty_state_shares": {"O": 0.25, "Si": 0.0, "Hf": 0.01, "V": 0.74}, "threshold_shift_V": 0.235, "largest_force_left_eV_per_angstrom": 0.272, "dopants": {"V": {"effective_coordination_number": 3.93, "oxygen_bond_angstrom": 1.727, "share_of_its_oxygens_on_Si": 0.05, "share_of_its_oxygens_on_Hf": 0.61}}, "strongest_Bragg_peak_of_the_outermost": {"Hf": 1.0, "Si": 0.73}, "fewest_bonds_to_cut_to_part_the_films": 2, "Si_O_Si_bridges": 47, "oxygens_on_one_Si": 2, "O_O_bonds": 0}, "structure_from_the_learned_potentials": {"cell_angstrom": [10.5, 10.5, 32.0], "elements": "O O O O Si Si O Si Si Si Si O O Si O O O O Si O O O Si O O O Si Si O Si Si Si Si O O O O Si O O O Si O Si O O O O Si O O O O O O Si Si O Si O O O O O Si O O O O Si O O Hf O O O O O O O O O O O O O O Hf O Hf O Hf O O Hf O O O O O Hf Hf O Hf O O O O O Hf O Hf Hf Hf O Hf O Hf O Hf O O O O O O Hf Hf Hf O Hf O O O Hf Hf Hf O O O O Hf Hf O V O O O O O V O O O V O O O O O V O O O V O V O O O O O V V V O O V V O V O O O O O", "tags": "111001101011111101001001001001000101011101111011100000110100111010100101112111121122211222112212121121212222222112221212121211122212112121121112111111111111111111111111111111111111111111", "positions_angstrom": [[1.577, 4.392, 11.233], [1.144, 6.868, 13.06], [5.262, 9.116, 17.636], [1.158, 9.436, 7.393], [10.282, 9.322, 8.199], [7.487, 5.926, 12.209], [3.05, 0.056, 12.677], [3.871, 9.848, 6.707], [1.083, 3.644, 12.577], [7.702, 5.45, 6.659], [3.671, 0.278, 9.563], [4.535, 6.674, 11.158], [0.603, 6.639, 10.492], [10.487, 7.057, 11.957], [4.54, 8.526, 13.015], [9.99, 3.389, 12.483], [6.388, 6.367, 6.459], [0.345, 0.503, 11.894], [8.786, 3.986, 9.052], [4.925, 8.612, 6.537], [10.281, 4.517, 9.255], [4.45, 1.598, 9.029], [5.206, 7.167, 7.22], [8.311, 10.281, 11.207], [5.641, 7.363, 8.785], [8.546, 9.056, 5.619], [4.774, 6.961, 12.745], [4.771, 2.083, 7.515], [7.656, 3.997, 5.924], [1.08, 5.173, 9.921], [1.164, 9.407, 5.781], [3.706, 4.853, 8.115], [9.131, 0.048, 6.022], [4.89, 4.916, 9.25], [3.899, 6.18, 7.18], [8.241, 3.418, 10.444], [9.299, 10.493, 7.652], [8.435, 3.283, 12.058], [5.84, 0.236, 12.477], [6.351, 6.691, 13.077], [9.624, 7.906, 7.739], [9.893, 9.89, 11.221], [3.67, 6.12, 13.573], [7.436, 0.376, 12.445], [4.445, 9.827, 10.609], [0.422, 7.996, 5.373], [2.341, 0.852, 10.298], [6.985, 6.018, 10.657], [5.538, 6.238, 9.959], [3.931, 3.467, 7.284], [6.352, 2.299, 7.383], [4.395, 0.877, 6.472], [0.125, 0.099, 5.316], [2.744, 9.601, 5.523], [8.658, 10.1, 16.524], [1.92, 0.898, 11.874], [9.46, 7.758, 6.103], [10.107, 8.592, 12.1], [7.792, 2.586, 6.73], [8.871, 6.288, 5.883], [7.518, 4.41, 12.742], [7.774, 1.928, 12.558], [9.058, 6.339, 12.255], [8.246, 1.367, 5.74], [4.469, 9.914, 12.23], [8.867, 2.793, 7.941], [3.943, 3.426, 20.339], [2.251, 5.004, 8.814], [7.91, 5.144, 8.264], [2.113, 5.984, 14.004], [3.472, 9.816, 8.295], [10.443, 9.535, 9.756], [7.468, 1.152, 19.456], [0.321, 5.427, 19.285], [1.512, 9.492, 26.682], [8.329, 9.551, 23.094], [3.715, 0.842, 16.471], [1.947, 9.195, 15.624], [6.3, 7.563, 21.088], [6.755, 5.994, 26.684], [0.424, 9.991, 22.704], [1.93, 6.487, 15.547], [1.827, 7.742, 24.865], [9.57, 9.497, 26.632], [9.566, 6.001, 26.639], [6.394, 0.916, 15.62], [5.873, 9.943, 20.28], [5.607, 0.744, 26.253], [4.357, 4.251, 24.672], [8.199, 5.998, 25.162], [2.785, 9.082, 22.898], [4.285, 7.806, 22.347], [4.357, 0.744, 24.667], [7.083, 4.246, 24.869], [1.963, 3.861, 19.7], [7.082, 0.746, 24.868], [5.882, 5.673, 15.807], [4.313, 6.004, 26.63], [0.592, 6.039, 23.203], [9.477, 7.615, 21.613], [5.611, 4.246, 26.256], [2.078, 0.783, 22.257], [7.081, 7.746, 24.871], [4.002, 4.05, 22.402], [1.83, 0.744, 24.864], [9.609, 0.746, 24.678], [9.569, 2.496, 26.633], [6.756, 9.496, 26.684], [1.828, 4.248, 24.859], [2.945, 9.494, 25.148], [4.314, 9.497, 26.622], [9.277, 0.81, 22.543], [6.3, 8.227, 19.108], [0.364, 0.744, 26.259], [9.608, 4.248, 24.679], [5.607, 7.745, 26.257], [1.012, 1.922, 15.774], [0.365, 4.245, 26.26], [2.006, 1.746, 20.41], [0.362, 7.743, 26.263], [9.494, 0.72, 20.442], [1.511, 5.991, 26.683], [7.72, 5.87, 23.041], [1.512, 2.498, 26.676], [9.367, 4.506, 21.28], [5.726, 3.124, 22.648], [7.299, 4.042, 21.972], [2.948, 5.996, 25.151], [8.197, 9.496, 25.161], [4.314, 2.496, 26.621], [0.137, 4.143, 22.715], [6.756, 2.495, 26.68], [5.75, 9.19, 22.861], [2.972, 2.443, 23.102], [8.199, 2.495, 25.159], [0.756, 7.919, 22.752], [2.946, 2.497, 25.146], [4.165, 0.66, 21.756], [8.488, 2.691, 23.06], [9.61, 7.743, 24.678], [8.385, 6.184, 19.633], [9.027, 4.074, 19.006], [7.64, 7.767, 22.477], [4.356, 7.744, 24.669], [0.505, 1.109, 19.614], [3.359, 10.3, 18.942], [3.221, 5.524, 19.262], [8.046, 10.218, 13.805], [7.227, 1.035, 21.588], [3.561, 6.058, 22.944], [6.3, 5.277, 17.277], [7.48, 3.211, 20.081], [0.135, 2.878, 19.563], [2.093, 8.044, 18.134], [10.053, 2.193, 16.708], [1.38, 9.99, 20.324], [2.49, 3.05, 17.878], [5.743, 1.254, 18.459], [5.7, 6.35, 18.645], [1.497, 4.498, 13.875], [5.721, 0.116, 21.823], [10.255, 3.753, 17.113], [3.447, 3.326, 15.392], [3.856, 8.181, 20.373], [4.722, 4.822, 19.517], [1.952, 2.307, 12.62], [4.529, 0.164, 17.848], [0.452, 2.045, 22.571], [8.652, 2.061, 18.103], [7.92, 4.764, 17.44], [0.42, 0.795, 17.984], [9.99, 8.119, 18.96], [2.302, 8.639, 19.729], [9.9, 6.757, 19.988], [1.454, 7.938, 16.418], [7.64, 7.615, 17.397], [1.859, 4.293, 21.648], [8.874, 8.671, 17.558], [7.91, 0.607, 15.317], [10.202, 8.027, 16.5], [2.702, 2.321, 16.351], [8.88, 2.102, 15.401], [1.418, 7.519, 20.836], [5.513, 5.145, 21.097], [5.295, 4.01, 18.051], [7.912, 9.578, 18.907]]}, "structure_after_r2SCAN": {"cell_angstrom": [10.5, 10.5, 32.0], "elements": "O O O O Si Si O Si Si Si Si O O Si O O O O Si O O O Si O O O Si Si O Si Si Si Si O O O O Si O O O Si O Si O O O O Si O O O O O O Si Si O Si O O O O O Si O O O O Si O O Hf O O O O O O O O O O O O O O Hf O Hf O Hf O O Hf O O O O O Hf Hf O Hf O O O O O Hf O Hf Hf Hf O Hf O Hf O Hf O O O O O O Hf Hf Hf O Hf O O O Hf Hf Hf O O O O Hf Hf O V O O O O O V O O O V O O O O O V O O O V O V O O O O O V V V O O V V O V O O O O O", "tags": "111001101011111101001001001001000101011101111011100000110100111010100101112111121122211222112212121121212222222112221212121211122212112121121112111111111111111111111111111111111111111111", "positions_angstrom": [[1.679, 4.241, 11.196], [1.017, 6.686, 13.32], [5.582, 8.622, 17.97], [1.158, 9.436, 7.393], [10.282, 9.322, 8.199], [7.475, 5.856, 12.227], [3.082, -0.062, 12.667], [3.871, 9.848, 6.707], [1.192, 3.548, 12.57], [7.702, 5.45, 6.659], [3.716, 0.26, 9.565], [4.529, 6.674, 11.166], [0.687, 6.527, 10.668], [10.507, 6.967, 12.091], [4.693, 8.522, 13.002], [10.078, 3.42, 12.491], [6.388, 6.367, 6.459], [0.364, 0.447, 11.892], [8.786, 3.986, 9.052], [4.925, 8.612, 6.537], [10.277, 4.532, 9.294], [4.45, 1.598, 9.029], [5.206, 7.167, 7.22], [8.33, 10.106, 11.372], [5.641, 7.363, 8.785], [8.546, 9.056, 5.619], [4.783, 6.943, 12.752], [4.771, 2.083, 7.515], [7.656, 3.997, 5.924], [1.115, 5.107, 9.964], [1.164, 9.407, 5.781], [3.706, 4.853, 8.115], [9.131, 0.048, 6.022], [4.887, 4.917, 9.253], [3.899, 6.18, 7.18], [8.286, 3.37, 10.451], [9.299, 10.493, 7.652], [8.528, 3.231, 12.06], [5.893, 0.276, 12.566], [6.321, 6.549, 13.13], [9.624, 7.906, 7.739], [9.926, 9.789, 11.272], [3.644, 6.182, 13.603], [7.502, 0.324, 12.58], [4.559, 9.871, 10.616], [0.422, 7.996, 5.373], [2.364, 0.765, 10.302], [6.963, 5.974, 10.681], [5.532, 6.237, 9.962], [3.931, 3.467, 7.284], [6.352, 2.299, 7.383], [4.395, 0.877, 6.472], [0.125, 0.099, 5.316], [2.744, 9.601, 5.523], [8.77, 9.437, 16.649], [1.949, 0.792, 11.874], [9.46, 7.758, 6.103], [10.297, 8.538, 12.176], [7.792, 2.586, 6.73], [8.871, 6.288, 5.883], [7.58, 4.336, 12.739], [7.975, 1.844, 12.601], [9.008, 6.376, 12.279], [8.246, 1.367, 5.74], [4.557, 9.915, 12.237], [8.867, 2.793, 7.941], [4.17, 2.838, 20.919], [2.251, 5.004, 8.814], [7.91, 5.144, 8.264], [2.147, 5.849, 14.121], [3.472, 9.816, 8.295], [10.392, 9.466, 9.774], [7.661, 0.569, 19.97], [0.645, 4.76, 19.859], [1.627, 8.815, 27.255], [8.46, 8.873, 23.638], [3.998, 0.338, 17.031], [2.626, 8.699, 16.275], [7.126, 7.02, 21.161], [6.87, 5.317, 27.258], [0.563, 9.337, 23.242], [2.073, 6.138, 15.733], [1.942, 7.065, 25.438], [9.685, 8.82, 27.205], [9.682, 5.324, 27.213], [6.612, 0.557, 16.109], [6.083, 9.263, 20.546], [5.722, 0.067, 26.826], [4.472, 3.574, 25.245], [8.314, 5.321, 25.736], [2.894, 8.441, 23.513], [4.252, 7.118, 22.994], [4.472, 0.068, 25.24], [7.198, 3.569, 25.442], [2.157, 3.2, 20.269], [7.197, 0.069, 25.442], [6.075, 4.796, 16.271], [4.428, 5.327, 27.203], [0.735, 5.383, 23.79], [9.731, 6.939, 22.083], [5.726, 3.569, 26.83], [2.236, 0.142, 22.803], [7.196, 7.069, 25.444], [4.134, 3.393, 22.986], [1.945, 0.067, 25.438], [9.724, 0.069, 25.252], [9.684, 1.819, 27.207], [6.871, 8.819, 27.258], [1.943, 3.571, 25.432], [3.06, 8.817, 25.722], [4.429, 8.82, 27.195], [9.432, 0.128, 23.118], [6.749, 7.587, 19.331], [0.48, 0.067, 26.833], [9.723, 3.571, 25.253], [5.722, 7.068, 26.83], [1.188, 1.222, 16.429], [0.48, 3.568, 26.834], [2.206, 1.114, 20.988], [0.477, 7.066, 26.836], [9.64, 0.103, 21.014], [1.626, 5.314, 27.256], [7.858, 5.214, 23.58], [1.627, 1.821, 27.249], [9.564, 3.846, 21.836], [5.886, 2.548, 23.132], [7.504, 3.401, 22.537], [3.063, 5.319, 25.725], [8.312, 8.819, 25.734], [4.429, 1.82, 27.194], [0.314, 3.501, 23.285], [6.871, 1.818, 27.254], [5.954, 8.217, 23.13], [3.162, 1.749, 23.657], [8.314, 1.818, 25.732], [0.884, 7.259, 23.274], [3.061, 1.82, 25.72], [4.386, -0.147, 22.28], [8.59, 1.999, 23.603], [9.725, 7.066, 25.252], [8.777, 5.534, 19.996], [9.281, 3.485, 19.564], [7.874, 7.085, 22.909], [4.472, 7.067, 25.242], [0.682, 0.388, 20.18], [3.552, 9.558, 19.429], [3.406, 4.938, 19.854], [8.035, 10.141, 13.96], [7.292, 0.31, 22.094], [3.609, 5.357, 23.559], [6.445, 4.51, 17.783], [7.71, 2.575, 20.626], [0.352, 2.199, 20.06], [2.436, 7.312, 18.658], [10.192, 1.63, 17.272], [1.583, 9.366, 20.868], [2.694, 2.471, 18.422], [5.926, 0.704, 18.989], [5.928, 5.782, 18.983], [1.704, 4.325, 13.882], [5.908, -0.753, 22.153], [10.459, 3.188, 17.635], [3.42, 2.774, 15.852], [4.084, 7.544, 20.985], [4.899, 4.267, 20.12], [2.004, 2.182, 12.642], [4.774, -0.429, 18.362], [0.608, 1.379, 23.164], [8.847, 1.444, 18.582], [8.069, 4.047, 18.016], [0.518, 0.039, 18.575], [10.292, 7.525, 19.411], [2.626, 8.041, 20.216], [10.252, 6.188, 20.426], [1.911, 7.448, 16.891], [8.158, 7.051, 17.777], [2.032, 3.616, 22.227], [9.242, 8.281, 17.904], [8.062, 0.173, 15.628], [10.721, 7.83, 16.981], [2.859, 1.737, 16.895], [9.112, 1.578, 15.882], [1.679, 6.925, 21.406], [5.652, 4.737, 21.666], [5.421, 3.362, 18.67], [8.268, 9.139, 19.176]]}, "notes_on_the_results": {"note": "This is one small cell. Its step scatters from cell to cell by 0.6 to 1.2 V, depending on the layer, so only the mean of many is a prediction. A state's shares are as the DFT code divides it among the atoms, and another division would give other shares. In 27 of the 111 cells in the mean, cutting 3 bonds or fewer would part the two films. The other 84 have a mean shift of −0.61 ± 0.08 V."}, "run_times": ["melt and quench of 2 cells with the learned potential PET-MAD, 64 runs (186 atoms): 2,496 to 8,073 s each on 4 vCPUs (AMD EPYC, Intel Xeon).", "r²SCAN relaxation, 127 runs (186 atoms): 136 to 1,476 s each on 16 vCPUs (AMD EPYC, Intel Xeon).", "HSE06 single point, 4 runs (186 atoms): 783 to 1,793 s each on 16 vCPUs (AMD EPYC, Intel Xeon)."]}